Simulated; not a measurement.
{"material": "amorphous Hf₀.₅Zr₀.₅O₁.₂₂N₀.₅₂ on GaN", "family": "amorphous insulators on GaN and silicon carbide", "design": {"channel": "GaN", "host": "Hf", "guest": "Zr", "share": 0.5, "nitrogen": 0.3}, "what": "one periodic stack of partly crystallised Hf₀.₅Zr₀.₅O₁.₂₂N₀.₅₂ and GaN(0001), with two interfaces", "formula": "Ga120Hf20Zr20H18N144O53", "method": "Quenched from the melt with the learned potential PET-MAD, and partly relaxed in r²SCAN with the channel's inner planes held. The barriers use this stack's line-up, HSE06 edges for the channel, and dielectric-dependent PBE0 edges for the vibrating glass. The channel is two mirrored halves, whose backs are capped with hydrogen and face each other across a gap.", "check_against_measurements": {"summary": "Barriers for holes were compared with 18 photoemission values from three groups, mostly of simple oxides on GaN. A change of insulator within one group's values was 0.63 eV off, against 1.03 eV for predicting no change, but among the metal oxides alone it was hardly better than predicting no change. Barriers for electrons failed the same check (1.6 eV off, no better than no change), and oxynitrides, the interface's own dipole and the other properties are unchecked.", "properties": {"barrier for holes": {"bar": "missed, with an error in a change of 0.63 eV, where 0.5 was allowed and predicting no change gives 1.03", "least_change_taken_as_resolved": "0.65 eV"}}, "failed": {"barrier for electrons": "an error in a change of 1.63 eV, against a bar of 0.50 and 1.60 for predicting no change"}}, "known_limit": "Against 12 measured cases on GaN and SiC, ten of this method's conduction edges were within about 0.8 eV, as often high as low. MgO's was about 3 eV too low, and that of an oxide of Al and Ti 1.5 eV too high. So a change in the barrier for electrons between insulators was no better than predicting none.", "caveats": ["By our own rule, a cell is partly crystallised if its cations' strongest Bragg peak is over half a perfect crystal's. Glassy ones have 0.15 to 0.4 of it, and some lie between.", "The hybrid's gaps of these glasses can miss those of real films by about 2 eV either way. Silica's is 9.9 eV against a measured 8.9 (Afanas'ev and Stesmans, 2000), and MgO's barriers on GaN are 2.3 eV for holes and 0.1 for electrons, against a measured 1.2 and 2.8 (Supardan and colleagues, 2019)."], "against_photoemission": "This very pair wasn't compared. In the check's HfO₂ on GaN, the barrier for holes is 0.31 eV above the median of 2 series of measurements (whose values span 1.3 eV). In the check's ZrO₂ on GaN, the insulator's conduction edge over the channel's valence edge is 0.32 eV below one group's measured value, and the barrier for holes is 0.75 eV above one group's measured value. Nitrogen moves the valence edge, and this design may miss by another amount.", "quench_ps": 13.8, "partly_crystallised": true, "strongest_bragg_peak_of_the_cations": 0.554, "barriers_ev": {"electrons": 0.35, "holes": 0.584}, "r2scan_gap_at_one_k_point_ev": 2.407, "largest_force_left_ev_angstrom": 0.077, "structure_from_learned_potential": {"lattice_angstrom": [[9.567, 5.524, 0.0], [-9.567, 5.524, 0.0], [0.0, 0.0, 44.64]], "sites_fractional": [["Ga", 0.9957, 0.4956, 0.6258], ["Ga", 0.1644, 0.8298, 0.6246], ["Ga", 0.9962, 0.9942, 0.6288], ["Ga", 0.1649, 0.3313, 0.6287], ["Ga", 0.33, 0.6603, 0.6281], ["Ga", 0.3297, 0.1662, 0.6304], ["Ga", 0.5006, 0.4949, 0.6285], ["Ga", 0.6614, 0.8276, 0.6281], ["Ga", 0.4987, 0.9945, 0.6293], ["Ga", 0.6624, 0.3252, 0.6306], ["Ga", 0.8299, 0.6629, 0.6269], ["Ga", 0.8349, 0.1648, 0.6294], ["N", 0.1647, 0.6621, 0.6133], ["N", 0.3324, 0.0002, 0.6147], ["N", 0.1634, 0.1634, 0.6148], ["N", 0.3322, 0.4938, 0.614], ["N", 0.4962, 0.8283, 0.614], ["N", 0.498, 0.3265, 0.6146], ["N", 0.6647, 0.6631, 0.6135], ["N", 0.8294, 0.9957, 0.6146], ["N", 0.6657, 0.1625, 0.6146], ["N", 0.8264, 0.4936, 0.6145], ["N", 0.997, 0.8294, 0.613], ["N", 0.0002, 0.3313, 0.6135], ["Ga", 0.1671, 0.6658, 0.5696], ["Ga", 0.3345, 0.0015, 0.5706], ["Ga", 0.1667, 0.1664, 0.5708], ["Ga", 0.3332, 0.4988, 0.5704], ["Ga", 0.4998, 0.8331, 0.5704], ["Ga", 0.5, 0.3322, 0.5709], ["Ga", 0.6661, 0.6663, 0.57], ["Ga", 0.8327, 0.9997, 0.5707], ["Ga", 0.6667, 0.1664, 0.571], ["Ga", 0.8313, 0.4985, 0.5703], ["Ga", 0.9994, 0.8334, 0.5696], ["Ga", 0.0002, 0.3324, 0.57], ["N", 0.0, 0.5, 0.556], ["N", 0.1667, 0.8333, 0.556], ["N", 0.0, 0.0, 0.556], ["N", 0.1667, 0.3333, 0.556], ["N", 0.3333, 0.6667, 0.556], ["N", 0.3333, 0.1667, 0.556], ["N", 0.5, 0.5, 0.556], ["N", 0.6667, 0.8333, 0.556], ["N", 0.5, 0.0, 0.556], ["N", 0.6667, 0.3333, 0.556], ["N", 0.8333, 0.6667, 0.556], ["N", 0.8333, 0.1667, 0.556], ["Ga", 0.0, 0.5, 0.5122], ["Ga", 0.1667, 0.8333, 0.5122], ["Ga", 0.0, 0.0, 0.5122], ["Ga", 0.1667, 0.3333, 0.5122], ["Ga", 0.3333, 0.6667, 0.5122], ["Ga", 0.3333, 0.1667, 0.5122], ["Ga", 0.5, 0.5, 0.5122], ["Ga", 0.6667, 0.8333, 0.5122], ["Ga", 0.5, 0.0, 0.5122], ["Ga", 0.6667, 0.3333, 0.5122], ["Ga", 0.8333, 0.6667, 0.5122], ["Ga", 0.8333, 0.1667, 0.5122], ["N", 0.1667, 0.6667, 0.4978], ["N", 0.3333, 1.0, 0.4978], ["N", 0.1667, 0.1667, 0.4978], ["N", 0.3333, 0.5, 0.4978], ["N", 0.5, 0.8333, 0.4978], ["N", 0.5, 0.3333, 0.4978], ["N", 0.6667, 0.6667, 0.4978], ["N", 0.8333, 1.0, 0.4978], ["N", 0.6667, 0.1667, 0.4978], ["N", 0.8333, 0.5, 0.4978], ["N", 0.0, 0.8333, 0.4978], ["N", 1.0, 0.3333, 0.4978], ["Ga", 0.1667, 0.6667, 0.454], ["Ga", 0.3333, 1.0, 0.454], ["Ga", 0.1667, 0.1667, 0.454], ["Ga", 0.3333, 0.5, 0.454], ["Ga", 0.5, 0.8333, 0.454], ["Ga", 0.5, 0.3333, 0.454], ["Ga", 0.6667, 0.6667, 0.454], ["Ga", 0.8333, 1.0, 0.454], ["Ga", 0.6667, 0.1667, 0.454], ["Ga", 0.8333, 0.5, 0.454], ["Ga", 0.0, 0.8333, 0.454], ["Ga", 1.0, 0.3333, 0.454], ["N", 0.0, 0.5, 0.4396], ["N", 0.1667, 0.8333, 0.4396], ["N", 0.0, 0.0, 0.4396], ["N", 0.1667, 0.3333, 0.4396], ["N", 0.3333, 0.6667, 0.4396], ["N", 0.3333, 0.1667, 0.4396], ["N", 0.5, 0.5, 0.4396], ["N", 0.6667, 0.8333, 0.4396], ["N", 0.5, 0.0, 0.4396], ["N", 0.6667, 0.3333, 0.4396], ["N", 0.8333, 0.6667, 0.4396], ["N", 0.8333, 0.1667, 0.4396], ["Ga", 0.0, 0.5, 0.3958], ["Ga", 0.1667, 0.8333, 0.3958], ["Ga", 0.0, 0.0, 0.3958], ["Ga", 0.1667, 0.3333, 0.3958], ["Ga", 0.3333, 0.6667, 0.3958], ["Ga", 0.3333, 0.1667, 0.3958], ["Ga", 0.5, 0.5, 0.3958], ["Ga", 0.6667, 0.8333, 0.3958], ["Ga", 0.5, 0.0, 0.3958], ["Ga", 0.6667, 0.3333, 0.3958], ["Ga", 0.8333, 0.6667, 0.3958], ["Ga", 0.8333, 0.1667, 0.3958], ["N", 0.1667, 0.6667, 0.3815], ["N", 0.3333, 1.0, 0.3815], ["N", 0.1667, 0.1667, 0.3815], ["N", 0.3333, 0.5, 0.3815], ["N", 0.5, 0.8333, 0.3815], ["N", 0.5, 0.3333, 0.3815], ["N", 0.6667, 0.6667, 0.3815], ["N", 0.8333, 1.0, 0.3815], ["N", 0.6667, 0.1667, 0.3815], ["N", 0.8333, 0.5, 0.3815], ["N", 0.0, 0.8333, 0.3815], ["N", 1.0, 0.3333, 0.3815], ["H", 0.3333, 1.0, 0.3586], ["H", 0.1667, 0.1667, 0.3586], ["H", 0.3333, 0.5, 0.3586], ["H", 0.5, 0.8333, 0.3586], ["H", 0.6667, 0.6667, 0.3586], ["H", 0.6667, 0.1667, 0.3586], ["H", 0.8333, 0.5, 0.3586], ["H", 0.0, 0.8333, 0.3586], ["H", 1.0, 0.3333, 0.3586], ["Ga", 0.9973, 0.5021, 0.9997], ["Ga", 0.1633, 0.8347, 0.0013], ["Ga", 0.9992, 0.0021, 0.0028], ["Ga", 0.1657, 0.3356, 0.9997], ["Ga", 0.3327, 0.6673, 0.9997], ["Ga", 0.3314, 0.1704, 0.0004], ["Ga", 0.5015, 0.5031, 0.9994], ["Ga", 0.6707, 0.8375, 0.0001], ["Ga", 0.4952, 0.9981, 0.9988], ["Ga", 0.6632, 0.3317, 0.0007], ["Ga", 0.8315, 0.6659, 0.0003], ["Ga", 0.8326, 0.1691, 0.999], ["N", 0.1661, 0.6677, 0.0137], ["N", 0.3322, 0.0013, 0.0143], ["N", 0.1667, 0.1719, 0.0155], ["N", 0.3338, 0.5025, 0.014], ["N", 0.4999, 0.834, 0.0131], ["N", 0.4997, 0.3361, 0.0148], ["N", 0.6668, 0.6692, 0.0144], ["N", 0.8318, 0.0046, 0.0153], ["N", 0.6632, 0.164, 0.0136], ["N", 0.83, 0.4984, 0.0143], ["N", 0.9967, 0.8311, 0.0153], ["N", 0.9979, 0.3355, 0.0139], ["Ga", 0.1667, 0.6665, 0.058], ["Ga", 0.3338, 0.0006, 0.0581], ["Ga", 0.1672, 0.168, 0.0586], ["Ga", 0.3336, 0.5002, 0.0578], ["Ga", 0.5003, 0.8336, 0.0576], ["Ga", 0.5, 0.3339, 0.0582], ["Ga", 0.6667, 0.6669, 0.0581], ["Ga", 0.8328, 0.0008, 0.0585], ["Ga", 0.6664, 0.166, 0.0577], ["Ga", 0.8329, 0.4997, 0.0581], ["Ga", 0.9993, 0.8325, 0.0587], ["Ga", 0.9997, 0.3333, 0.0578], ["N", 0.0, 0.5, 0.0725], ["N", 0.1667, 0.8333, 0.0725], ["N", 0.0, 0.0, 0.0725], ["N", 0.1667, 0.3333, 0.0725], ["N", 0.3333, 0.6667, 0.0725], ["N", 0.3333, 0.1667, 0.0725], ["N", 0.5, 0.5, 0.0725], ["N", 0.6667, 0.8333, 0.0725], ["N", 0.5, 0.0, 0.0725], ["N", 0.6667, 0.3333, 0.0725], ["N", 0.8333, 0.6667, 0.0725], ["N", 0.8333, 0.1667, 0.0725], ["Ga", 0.0, 0.5, 0.1164], ["Ga", 0.1667, 0.8333, 0.1164], ["Ga", 0.0, 0.0, 0.1164], ["Ga", 0.1667, 0.3333, 0.1164], ["Ga", 0.3333, 0.6667, 0.1164], ["Ga", 0.3333, 0.1667, 0.1164], ["Ga", 0.5, 0.5, 0.1164], ["Ga", 0.6667, 0.8333, 0.1164], ["Ga", 0.5, 0.0, 0.1164], ["Ga", 0.6667, 0.3333, 0.1164], ["Ga", 0.8333, 0.6667, 0.1164], ["Ga", 0.8333, 0.1667, 0.1164], ["N", 0.1667, 0.6667, 0.1307], ["N", 0.3333, 1.0, 0.1307], ["N", 0.1667, 0.1667, 0.1307], ["N", 0.3333, 0.5, 0.1307], ["N", 0.5, 0.8333, 0.1307], ["N", 0.5, 0.3333, 0.1307], ["N", 0.6667, 0.6667, 0.1307], ["N", 0.8333, 1.0, 0.1307], ["N", 0.6667, 0.1667, 0.1307], ["N", 0.8333, 0.5, 0.1307], ["N", 0.0, 0.8333, 0.1307], ["N", 1.0, 0.3333, 0.1307], ["Ga", 0.1667, 0.6667, 0.1745], ["Ga", 0.3333, 1.0, 0.1745], ["Ga", 0.1667, 0.1667, 0.1745], ["Ga", 0.3333, 0.5, 0.1745], ["Ga", 0.5, 0.8333, 0.1745], ["Ga", 0.5, 0.3333, 0.1745], ["Ga", 0.6667, 0.6667, 0.1745], ["Ga", 0.8333, 1.0, 0.1745], ["Ga", 0.6667, 0.1667, 0.1745], ["Ga", 0.8333, 0.5, 0.1745], ["Ga", 0.0, 0.8333, 0.1745], ["Ga", 1.0, 0.3333, 0.1745], ["N", 0.0, 0.5, 0.1889], ["N", 0.1667, 0.8333, 0.1889], ["N", 0.0, 0.0, 0.1889], ["N", 0.1667, 0.3333, 0.1889], ["N", 0.3333, 0.6667, 0.1889], ["N", 0.3333, 0.1667, 0.1889], ["N", 0.5, 0.5, 0.1889], ["N", 0.6667, 0.8333, 0.1889], ["N", 0.5, 0.0, 0.1889], ["N", 0.6667, 0.3333, 0.1889], ["N", 0.8333, 0.6667, 0.1889], ["N", 0.8333, 0.1667, 0.1889], ["Ga", 0.0, 0.5, 0.2327], ["Ga", 0.1667, 0.8333, 0.2327], ["Ga", 0.0, 0.0, 0.2327], ["Ga", 0.1667, 0.3333, 0.2327], ["Ga", 0.3333, 0.6667, 0.2327], ["Ga", 0.3333, 0.1667, 0.2327], ["Ga", 0.5, 0.5, 0.2327], ["Ga", 0.6667, 0.8333, 0.2327], ["Ga", 0.5, 0.0, 0.2327], ["Ga", 0.6667, 0.3333, 0.2327], ["Ga", 0.8333, 0.6667, 0.2327], ["Ga", 0.8333, 0.1667, 0.2327], ["N", 0.1667, 0.6667, 0.2471], ["N", 0.3333, 1.0, 0.2471], ["N", 0.1667, 0.1667, 0.2471], ["N", 0.3333, 0.5, 0.2471], ["N", 0.5, 0.8333, 0.2471], ["N", 0.5, 0.3333, 0.2471], ["N", 0.6667, 0.6667, 0.2471], ["N", 0.8333, 1.0, 0.2471], ["N", 0.6667, 0.1667, 0.2471], ["N", 0.8333, 0.5, 0.2471], ["N", 0.0, 0.8333, 0.2471], ["N", 1.0, 0.3333, 0.2471], ["H", 0.3333, 1.0, 0.2699], ["H", 0.1667, 0.1667, 0.2699], ["H", 0.3333, 0.5, 0.2699], ["H", 0.5, 0.8333, 0.2699], ["H", 0.6667, 0.6667, 0.2699], ["H", 0.6667, 0.1667, 0.2699], ["H", 0.8333, 0.5, 0.2699], ["H", 0.0, 0.8333, 0.2699], ["H", 1.0, 0.3333, 0.2699], ["Hf", 0.5748, 0.8264, 0.8745], ["Zr", 0.0427, 0.9046, 0.75], ["O", 0.705, 0.8491, 0.9588], ["Zr", 0.0113, 0.6735, 0.6919], ["N", 0.2136, 0.8716, 0.7284], ["N", 0.6905, 0.4676, 0.844], ["N", 0.3805, 0.3732, 0.8445], ["N", 0.0381, 0.5983, 0.8396], ["Zr", 0.2226, 0.7004, 0.7458], ["Zr", 0.6786, 0.0962, 0.8155], ["N", 0.7201, 0.9735, 0.785], ["O", 0.1634, 0.6145, 0.7862], ["O", 0.812, 0.2634, 0.8399], ["O", 0.1425, 0.317, 0.6719], ["O", 0.2979, 0.9775, 0.9084], ["O", 0.6495, 0.7936, 0.6701], ["Hf", 0.7165, 0.3255, 0.8698], ["N", 0.987, 0.9839, 0.671], ["O", 0.207, 0.105, 0.7353], ["N", 0.5828, 0.6763, 0.8433], ["Hf", 0.427, 0.0072, 0.8738], ["O", 0.8781, 0.4861, 0.7891], ["O", 0.7698, 0.9481, 0.8467], ["Zr", 0.4904, 0.3299, 0.9352], ["Zr", 0.6491, 0.1484, 0.9332], ["O", 0.0583, 0.5567, 0.7216], ["O", 0.1114, 0.3855, 0.8474], ["O", 0.8208, 0.6455, 0.9586], ["O", 0.3526, 0.3527, 0.9045], ["N", 0.1816, 0.4629, 0.9025], ["Zr", 0.2763, 0.7934, 0.8144], ["O", 0.0804, 0.2598, 0.7303], ["Zr", 0.9182, 0.9138, 0.8732], ["O", 0.9883, 0.5022, 0.6679], ["Zr", 0.2692, 0.3002, 0.7592], ["Hf", 0.8216, 0.8268, 0.6934], ["O", 0.6656, 0.4984, 0.9082], ["N", 0.3109, 0.1502, 0.7915], ["O", 0.33, 0.6356, 0.6686], ["N", 0.3174, 0.1663, 0.6755], ["O", 0.6793, 0.9993, 0.7258], ["Hf", 0.1272, 0.1485, 0.6943], ["N", 0.539, 0.6872, 0.7837], ["O", 0.6127, 0.0291, 0.8942], ["N", 0.008, 0.0039, 0.9617], ["O", 0.0866, 0.0988, 0.8492], ["Zr", 0.6893, 0.6935, 0.9311], ["N", 0.8333, 0.176, 0.955], ["Hf", 0.4003, 0.5422, 0.8142], ["O", 0.9232, 0.9799, 0.7275], ["Zr", 0.033, 0.4285, 0.8105], ["O", 0.6414, 0.3035, 0.9586], ["O", 0.3826, 0.6922, 0.7294], ["O", 0.9811, 0.1997, 0.9031], ["O", 0.1662, 0.844, 0.9591], ["Zr", 0.4783, 0.2945, 0.8191], ["O", 0.6681, 0.4317, 0.7363], ["O", 0.1014, 0.6704, 0.9081], ["Hf", 0.1622, 0.2804, 0.8774], ["Zr", 0.8968, 0.5793, 0.9236], ["Zr", 0.5454, 0.5137, 0.8726], ["O", 0.9858, 0.507, 0.9579], ["O", 0.6434, 0.7246, 0.7258], ["Zr", 0.8662, 0.1142, 0.7505], ["O", 0.3337, 0.6736, 0.9566], ["O", 0.0032, 0.0056, 0.7842], ["N", 0.5124, 0.4874, 0.6704], ["N", 0.4922, 0.9896, 0.6716], ["N", 0.3641, 0.791, 0.8867], ["O", 0.8494, 0.678, 0.6693], ["O", 0.9144, 0.7392, 0.7234], ["O", 0.5451, 0.2167, 0.9006], ["O", 0.066, 0.0361, 0.9036], ["Hf", 0.9963, 0.3555, 0.6956], ["O", 0.1316, 0.8507, 0.7873], ["Hf", 0.3288, 0.9897, 0.6895], ["O", 0.2614, 0.941, 0.841], ["O", 0.8858, 0.2538, 0.7853], ["Hf", 0.1341, 0.0057, 0.8161], ["Hf", 0.3709, 0.0433, 0.7602], ["O", 0.5092, 0.9258, 0.8373], ["Zr", 0.4666, 0.6204, 0.6929], ["N", 0.3986, 0.8812, 0.7751], ["Hf", 0.0019, 0.3612, 0.9307], ["Hf", 0.6703, 0.138, 0.6937], ["Zr", 0.6133, 0.5713, 0.7555], ["Hf", 0.1765, 0.5992, 0.8727], ["O", 0.1649, 0.8223, 0.6672], ["N", 0.8488, 0.3824, 0.9061], ["N", 0.8302, 0.2704, 0.7274], ["Zr", 0.8848, 0.033, 0.9353], ["O", 0.595, 0.1869, 0.7833], ["O", 0.7821, 0.6796, 0.7867], ["N", 0.5159, 0.6488, 0.9031], ["O", 0.9256, 0.817, 0.8341], ["O", 0.5403, 0.1728, 0.8433], ["Zr", 0.2938, 0.8052, 0.9297], ["Hf", 0.758, 0.3416, 0.7598], ["Hf", 0.5025, 0.3405, 0.6971], ["O", 0.1671, 0.3709, 0.9587], ["O", 0.2166, 0.4039, 0.7897], ["Hf", 0.1711, 0.0137, 0.9384], ["O", 0.7582, 0.8867, 0.9024], ["N", 0.8466, 0.1932, 0.6712], ["Zr", 0.5541, 0.8407, 0.7551], ["N", 0.3292, 0.1779, 0.9584], ["O", 0.3116, 0.6451, 0.8344], ["N", 0.5091, 0.5111, 0.9567], ["O", 0.4826, 0.4279, 0.7872], ["O", 0.4803, 0.134, 0.7227], ["Hf", 0.7265, 0.8115, 0.8102], ["O", 0.4898, 0.9859, 0.9557], ["Hf", 0.3455, 0.5168, 0.9326], ["O", 0.8781, 0.7421, 0.9007], ["O", 0.6449, 0.3032, 0.6737], ["N", 0.4142, 0.4272, 0.729], ["Hf", 0.8715, 0.6101, 0.8218]]}, "structure_after_r2scan": {"lattice_angstrom": [[9.567, 5.524, 0.0], [-9.567, 5.524, 0.0], [0.0, 0.0, 44.64]], "sites_fractional": [["Ga", 0.9965, 0.4979, 0.6265], ["Ga", 0.1642, 0.8303, 0.6245], ["Ga", 0.9968, 0.996, 0.6291], ["Ga", 0.1647, 0.3321, 0.629], ["Ga", 0.331, 0.6611, 0.6284], ["Ga", 0.3295, 0.1676, 0.6308], ["Ga", 0.5014, 0.4962, 0.6287], ["Ga", 0.6618, 0.8283, 0.6279], ["Ga", 0.4985, 0.9955, 0.6295], ["Ga", 0.6623, 0.3262, 0.6308], ["Ga", 0.8311, 0.6647, 0.6272], ["Ga", 0.8346, 0.1666, 0.6296], ["N", 0.1657, 0.6632, 0.6134], ["N", 0.332, 0.0013, 0.6147], ["N", 0.1639, 0.1651, 0.6149], ["N", 0.3325, 0.4945, 0.6141], ["N", 0.4964, 0.8292, 0.6141], ["N", 0.4982, 0.3273, 0.6147], ["N", 0.6657, 0.6642, 0.6134], ["N", 0.8299, 0.9973, 0.6147], ["N", 0.6656, 0.164, 0.6146], ["N", 0.8269, 0.4947, 0.6148], ["N", 0.9976, 0.8312, 0.613], ["N", 0.0007, 0.3334, 0.6138], ["Ga", 0.1671, 0.6659, 0.5698], ["Ga", 0.3345, 0.0018, 0.5707], ["Ga", 0.1668, 0.1667, 0.5709], ["Ga", 0.3331, 0.4988, 0.5706], ["Ga", 0.4997, 0.8332, 0.5705], ["Ga", 0.4999, 0.3322, 0.571], ["Ga", 0.6663, 0.6663, 0.5701], ["Ga", 0.8328, 1.0, 0.5709], ["Ga", 0.6667, 0.1667, 0.5711], ["Ga", 0.8314, 0.4986, 0.5705], ["Ga", 0.9992, 0.8336, 0.5697], ["Ga", 0.0003, 0.3328, 0.5703], ["N", 0.0, 0.5, 0.556], ["N", 0.1667, 0.8333, 0.556], ["N", 0.0, 0.0, 0.556], ["N", 0.1667, 0.3333, 0.556], ["N", 0.3333, 0.6667, 0.556], ["N", 0.3333, 0.1667, 0.556], ["N", 0.5, 0.5, 0.556], ["N", 0.6667, 0.8333, 0.556], ["N", 0.5, 0.0, 0.556], ["N", 0.6667, 0.3333, 0.556], ["N", 0.8333, 0.6667, 0.556], ["N", 0.8333, 0.1667, 0.556], ["Ga", 0.0, 0.5, 0.5122], ["Ga", 0.1667, 0.8333, 0.5122], ["Ga", 0.0, 0.0, 0.5122], ["Ga", 0.1667, 0.3333, 0.5122], ["Ga", 0.3333, 0.6667, 0.5122], ["Ga", 0.3333, 0.1667, 0.5122], ["Ga", 0.5, 0.5, 0.5122], ["Ga", 0.6667, 0.8333, 0.5122], ["Ga", 0.5, 0.0, 0.5122], ["Ga", 0.6667, 0.3333, 0.5122], ["Ga", 0.8333, 0.6667, 0.5122], ["Ga", 0.8333, 0.1667, 0.5122], ["N", 0.1667, 0.6667, 0.4978], ["N", 0.3333, 1.0, 0.4978], ["N", 0.1667, 0.1667, 0.4978], ["N", 0.3333, 0.5, 0.4978], ["N", 0.5, 0.8333, 0.4978], ["N", 0.5, 0.3333, 0.4978], ["N", 0.6667, 0.6667, 0.4978], ["N", 0.8333, 1.0, 0.4978], ["N", 0.6667, 0.1667, 0.4978], ["N", 0.8333, 0.5, 0.4978], ["N", 0.0, 0.8333, 0.4978], ["N", 1.0, 0.3333, 0.4978], ["Ga", 0.1667, 0.6667, 0.454], ["Ga", 0.3333, 1.0, 0.454], ["Ga", 0.1667, 0.1667, 0.454], ["Ga", 0.3333, 0.5, 0.454], ["Ga", 0.5, 0.8333, 0.454], ["Ga", 0.5, 0.3333, 0.454], ["Ga", 0.6667, 0.6667, 0.454], ["Ga", 0.8333, 1.0, 0.454], ["Ga", 0.6667, 0.1667, 0.454], ["Ga", 0.8333, 0.5, 0.454], ["Ga", 0.0, 0.8333, 0.454], ["Ga", 1.0, 0.3333, 0.454], ["N", 0.0, 0.5, 0.4396], ["N", 0.1667, 0.8333, 0.4396], ["N", 0.0, 0.0, 0.4396], ["N", 0.1667, 0.3333, 0.4396], ["N", 0.3333, 0.6667, 0.4396], ["N", 0.3333, 0.1667, 0.4396], ["N", 0.5, 0.5, 0.4396], ["N", 0.6667, 0.8333, 0.4396], ["N", 0.5, 0.0, 0.4396], ["N", 0.6667, 0.3333, 0.4396], ["N", 0.8333, 0.6667, 0.4396], ["N", 0.8333, 0.1667, 0.4396], ["Ga", 0.0, 0.5, 0.3958], ["Ga", 0.1667, 0.8333, 0.3958], ["Ga", 0.0, 0.0, 0.3958], ["Ga", 0.1667, 0.3333, 0.3958], ["Ga", 0.3333, 0.6667, 0.3958], ["Ga", 0.3333, 0.1667, 0.3958], ["Ga", 0.5, 0.5, 0.3958], ["Ga", 0.6667, 0.8333, 0.3958], ["Ga", 0.5, 0.0, 0.3958], ["Ga", 0.6667, 0.3333, 0.3958], ["Ga", 0.8333, 0.6667, 0.3958], ["Ga", 0.8333, 0.1667, 0.3958], ["N", 0.1667, 0.6667, 0.3815], ["N", 0.3333, 1.0, 0.3815], ["N", 0.1667, 0.1667, 0.3815], ["N", 0.3333, 0.5, 0.3815], ["N", 0.5, 0.8333, 0.3815], ["N", 0.5, 0.3333, 0.3815], ["N", 0.6667, 0.6667, 0.3815], ["N", 0.8333, 1.0, 0.3815], ["N", 0.6667, 0.1667, 0.3815], ["N", 0.8333, 0.5, 0.3815], ["N", 0.0, 0.8333, 0.3815], ["N", 1.0, 0.3333, 0.3815], ["H", 0.3333, 1.0, 0.3586], ["H", 0.1667, 0.1667, 0.3586], ["H", 0.3333, 0.5, 0.3586], ["H", 0.5, 0.8333, 0.3586], ["H", 0.6667, 0.6667, 0.3586], ["H", 0.6667, 0.1667, 0.3586], ["H", 0.8333, 0.5, 0.3586], ["H", 0.0, 0.8333, 0.3586], ["H", 1.0, 0.3333, 0.3586], ["Ga", 0.0007, 0.504, 0.9998], ["Ga", 0.1671, 0.8363, 0.0011], ["Ga", 0.0033, 0.0041, 0.0026], ["Ga", 0.1698, 0.338, 0.9996], ["Ga", 0.3362, 0.6689, 0.9996], ["Ga", 0.3353, 0.1725, 1.0], ["Ga", 0.5053, 0.5052, 0.9989], ["Ga", 0.6744, 0.839, 0.0], ["Ga", 0.4989, 0.9996, 0.999], ["Ga", 0.6661, 0.3332, 0.0007], ["Ga", 0.8347, 0.6674, 0.0003], ["Ga", 0.8362, 0.1712, 0.999], ["N", 0.1697, 0.6696, 0.0138], ["N", 0.3356, 0.0029, 0.0142], ["N", 0.1706, 0.1739, 0.0155], ["N", 0.3377, 0.5045, 0.014], ["N", 0.5035, 0.8355, 0.0132], ["N", 0.5031, 0.3381, 0.0147], ["N", 0.6705, 0.6711, 0.0144], ["N", 0.8355, 0.0063, 0.0152], ["N", 0.6662, 0.1656, 0.0137], ["N", 0.8331, 0.4998, 0.0143], ["N", 0.0004, 0.8327, 0.0152], ["N", 0.0017, 0.3376, 0.0139], ["Ga", 0.1671, 0.6668, 0.0579], ["Ga", 0.3341, 0.0009, 0.058], ["Ga", 0.1677, 0.1684, 0.0585], ["Ga", 0.3341, 0.5003, 0.0577], ["Ga", 0.5006, 0.8337, 0.0576], ["Ga", 0.5002, 0.3342, 0.058], ["Ga", 0.6669, 0.667, 0.058], ["Ga", 0.8333, 0.001, 0.0584], ["Ga", 0.6667, 0.1662, 0.0578], ["Ga", 0.8332, 0.4999, 0.0581], ["Ga", 0.9997, 0.8328, 0.0586], ["Ga", 0.0002, 0.3335, 0.0577], ["N", 0.0, 0.5, 0.0725], ["N", 0.1667, 0.8333, 0.0725], ["N", 0.0, 0.0, 0.0725], ["N", 0.1667, 0.3333, 0.0725], ["N", 0.3333, 0.6667, 0.0725], ["N", 0.3333, 0.1667, 0.0725], ["N", 0.5, 0.5, 0.0725], ["N", 0.6667, 0.8333, 0.0725], ["N", 0.5, 0.0, 0.0725], ["N", 0.6667, 0.3333, 0.0725], ["N", 0.8333, 0.6667, 0.0725], ["N", 0.8333, 0.1667, 0.0725], ["Ga", 0.0, 0.5, 0.1164], ["Ga", 0.1667, 0.8333, 0.1164], ["Ga", 0.0, 0.0, 0.1164], ["Ga", 0.1667, 0.3333, 0.1164], ["Ga", 0.3333, 0.6667, 0.1164], ["Ga", 0.3333, 0.1667, 0.1164], ["Ga", 0.5, 0.5, 0.1164], ["Ga", 0.6667, 0.8333, 0.1164], ["Ga", 0.5, 0.0, 0.1164], ["Ga", 0.6667, 0.3333, 0.1164], ["Ga", 0.8333, 0.6667, 0.1164], ["Ga", 0.8333, 0.1667, 0.1164], ["N", 0.1667, 0.6667, 0.1307], ["N", 0.3333, 1.0, 0.1307], ["N", 0.1667, 0.1667, 0.1307], ["N", 0.3333, 0.5, 0.1307], ["N", 0.5, 0.8333, 0.1307], ["N", 0.5, 0.3333, 0.1307], ["N", 0.6667, 0.6667, 0.1307], ["N", 0.8333, 1.0, 0.1307], ["N", 0.6667, 0.1667, 0.1307], ["N", 0.8333, 0.5, 0.1307], ["N", 0.0, 0.8333, 0.1307], ["N", 1.0, 0.3333, 0.1307], ["Ga", 0.1667, 0.6667, 0.1745], ["Ga", 0.3333, 1.0, 0.1745], ["Ga", 0.1667, 0.1667, 0.1745], ["Ga", 0.3333, 0.5, 0.1745], ["Ga", 0.5, 0.8333, 0.1745], ["Ga", 0.5, 0.3333, 0.1745], ["Ga", 0.6667, 0.6667, 0.1745], ["Ga", 0.8333, 1.0, 0.1745], ["Ga", 0.6667, 0.1667, 0.1745], ["Ga", 0.8333, 0.5, 0.1745], ["Ga", 0.0, 0.8333, 0.1745], ["Ga", 1.0, 0.3333, 0.1745], ["N", 0.0, 0.5, 0.1889], ["N", 0.1667, 0.8333, 0.1889], ["N", 0.0, 0.0, 0.1889], ["N", 0.1667, 0.3333, 0.1889], ["N", 0.3333, 0.6667, 0.1889], ["N", 0.3333, 0.1667, 0.1889], ["N", 0.5, 0.5, 0.1889], ["N", 0.6667, 0.8333, 0.1889], ["N", 0.5, 0.0, 0.1889], ["N", 0.6667, 0.3333, 0.1889], ["N", 0.8333, 0.6667, 0.1889], ["N", 0.8333, 0.1667, 0.1889], ["Ga", 0.0, 0.5, 0.2327], ["Ga", 0.1667, 0.8333, 0.2327], ["Ga", 0.0, 0.0, 0.2327], ["Ga", 0.1667, 0.3333, 0.2327], ["Ga", 0.3333, 0.6667, 0.2327], ["Ga", 0.3333, 0.1667, 0.2327], ["Ga", 0.5, 0.5, 0.2327], ["Ga", 0.6667, 0.8333, 0.2327], ["Ga", 0.5, 0.0, 0.2327], ["Ga", 0.6667, 0.3333, 0.2327], ["Ga", 0.8333, 0.6667, 0.2327], ["Ga", 0.8333, 0.1667, 0.2327], ["N", 0.1667, 0.6667, 0.2471], ["N", 0.3333, 1.0, 0.2471], ["N", 0.1667, 0.1667, 0.2471], ["N", 0.3333, 0.5, 0.2471], ["N", 0.5, 0.8333, 0.2471], ["N", 0.5, 0.3333, 0.2471], ["N", 0.6667, 0.6667, 0.2471], ["N", 0.8333, 1.0, 0.2471], ["N", 0.6667, 0.1667, 0.2471], ["N", 0.8333, 0.5, 0.2471], ["N", 0.0, 0.8333, 0.2471], ["N", 1.0, 0.3333, 0.2471], ["H", 0.3333, 1.0, 0.2699], ["H", 0.1667, 0.1667, 0.2699], ["H", 0.3333, 0.5, 0.2699], ["H", 0.5, 0.8333, 0.2699], ["H", 0.6667, 0.6667, 0.2699], ["H", 0.6667, 0.1667, 0.2699], ["H", 0.8333, 0.5, 0.2699], ["H", 0.0, 0.8333, 0.2699], ["H", 1.0, 0.3333, 0.2699], ["Hf", 0.585, 0.8343, 0.8741], ["Zr", 0.0176, 0.888, 0.753], ["O", 0.7118, 0.853, 0.9589], ["Zr", 0.0145, 0.6795, 0.6935], ["N", 0.1959, 0.8596, 0.7271], ["N", 0.7079, 0.4796, 0.8435], ["N", 0.4042, 0.3905, 0.8433], ["N", 0.0544, 0.6119, 0.8394], ["Zr", 0.2249, 0.6991, 0.7459], ["Zr", 0.6902, 0.1112, 0.8164], ["N", 0.7255, 0.9877, 0.7848], ["O", 0.1746, 0.6234, 0.7868], ["O", 0.8272, 0.2794, 0.8403], ["O", 0.1403, 0.3151, 0.6719], ["O", 0.3077, 0.9845, 0.9085], ["O", 0.6509, 0.7948, 0.6694], ["Hf", 0.7291, 0.3373, 0.8704], ["N", 0.9885, 0.9887, 0.6714], ["O", 0.1986, 0.0991, 0.7378], ["N", 0.6058, 0.6927, 0.8426], ["Hf", 0.4355, 0.0153, 0.8738], ["O", 0.8945, 0.5039, 0.789], ["O", 0.7847, 0.9637, 0.8464], ["Zr", 0.4963, 0.3349, 0.9345], ["Zr", 0.6541, 0.1529, 0.9336], ["O", 0.0563, 0.5547, 0.7225], ["O", 0.124, 0.3954, 0.8477], ["O", 0.8269, 0.6505, 0.9588], ["O", 0.3573, 0.3553, 0.9045], ["N", 0.1881, 0.4676, 0.9031], ["Zr", 0.2927, 0.8032, 0.8149], ["O", 0.0816, 0.2625, 0.7302], ["Zr", 0.9286, 0.9249, 0.8737], ["O", 0.9931, 0.5092, 0.6684], ["Zr", 0.2789, 0.308, 0.76], ["Hf", 0.8212, 0.8295, 0.6932], ["O", 0.6772, 0.506, 0.9079], ["N", 0.3177, 0.1624, 0.7916], ["O", 0.3321, 0.6358, 0.6688], ["N", 0.316, 0.1667, 0.6757], ["O", 0.682, 0.9999, 0.7252], ["Hf", 0.1279, 0.1494, 0.6956], ["N", 0.5636, 0.7017, 0.7833], ["O", 0.6205, 0.0355, 0.8943], ["N", 0.0151, 0.0081, 0.9615], ["O", 0.097, 0.1107, 0.8495], ["Zr", 0.698, 0.6992, 0.9307], ["N", 0.8386, 0.1798, 0.9552], ["Hf", 0.421, 0.5554, 0.8136], ["O", 0.92, 0.9779, 0.7286], ["Zr", 0.0455, 0.4384, 0.811], ["O", 0.6454, 0.3068, 0.9588], ["O", 0.3871, 0.6955, 0.7298], ["O", 0.9854, 0.2042, 0.9035], ["O", 0.173, 0.8481, 0.959], ["Zr", 0.4946, 0.3028, 0.8176], ["O", 0.6734, 0.4337, 0.7364], ["O", 0.1135, 0.6773, 0.9083], ["Hf", 0.1677, 0.2872, 0.8788], ["Zr", 0.9088, 0.5885, 0.9241], ["Zr", 0.5648, 0.5286, 0.871], ["O", 0.9936, 0.5126, 0.9583], ["O", 0.6445, 0.728, 0.7249], ["Zr", 0.8697, 0.1214, 0.7505], ["O", 0.341, 0.6785, 0.9567], ["O", 0.9914, 0.9997, 0.7875], ["N", 0.5134, 0.487, 0.6704], ["N", 0.4903, 0.9926, 0.6717], ["N", 0.3733, 0.7988, 0.8865], ["O", 0.8552, 0.6856, 0.669], ["O", 0.8999, 0.7307, 0.7237], ["O", 0.556, 0.2242, 0.901], ["O", 0.0785, 0.0465, 0.9035], ["Hf", 0.9974, 0.3587, 0.6957], ["O", 0.1465, 0.8712, 0.7867], ["Hf", 0.3245, 0.9882, 0.6894], ["O", 0.2731, 0.9518, 0.8407], ["O", 0.8998, 0.2684, 0.7847], ["Hf", 0.1448, 0.018, 0.8171], ["Hf", 0.3443, 0.0327, 0.7592], ["O", 0.5177, 0.9354, 0.8368], ["Zr", 0.4679, 0.6197, 0.6935], ["N", 0.3986, 0.8861, 0.7737], ["Hf", 0.0092, 0.3669, 0.9312], ["Hf", 0.6694, 0.1387, 0.6943], ["Zr", 0.6332, 0.5851, 0.7552], ["Hf", 0.1884, 0.607, 0.8729], ["O", 0.1633, 0.8235, 0.6667], ["N", 0.861, 0.3931, 0.9065], ["N", 0.8303, 0.2714, 0.7271], ["Zr", 0.8893, 0.0372, 0.936], ["O", 0.617, 0.2124, 0.7862], ["O", 0.817, 0.7101, 0.7833], ["N", 0.5249, 0.6557, 0.9025], ["O", 0.9415, 0.8278, 0.8353], ["O", 0.5538, 0.1839, 0.8442], ["Zr", 0.3047, 0.8131, 0.93], ["Hf", 0.7731, 0.3548, 0.7605], ["Hf", 0.5035, 0.3413, 0.6977], ["O", 0.1749, 0.3764, 0.9589], ["O", 0.2322, 0.4165, 0.7895], ["Hf", 0.1785, 0.0182, 0.9382], ["O", 0.7662, 0.894, 0.9023], ["N", 0.8445, 0.1961, 0.6712], ["Zr", 0.5584, 0.8482, 0.7553], ["N", 0.3367, 0.1821, 0.9581], ["O", 0.3276, 0.6537, 0.834], ["N", 0.5171, 0.5162, 0.9562], ["O", 0.4992, 0.4397, 0.786], ["O", 0.4671, 0.1272, 0.7234], ["Hf", 0.753, 0.8371, 0.809], ["O", 0.4963, 0.9894, 0.956], ["Hf", 0.3542, 0.5235, 0.9323], ["O", 0.8896, 0.7531, 0.9015], ["O", 0.6439, 0.3042, 0.6737], ["N", 0.4191, 0.4322, 0.7285], ["Hf", 0.889, 0.6239, 0.8221]]}, "definitions": "The barrier for holes is the channel's valence edge less the insulator's, and that for electrons is the insulator's conduction edge less the channel's. By our own rule, the glass's valence edge passes over one filled level for every 20 anions, which in oxides usually puts it 0.2 to 0.7 eV under the highest, and with nitrogen can put it further. Its conduction edge passes over up to as many empty levels that are spread over fewer than ten atoms.", "run_times": ["r²SCAN and HSE06 on the channel's crystal (4 atoms): 11 s on 16 vCPUs (Intel Xeon).", "melt, quench and vibrations of the glass with PET-MAD, 6 runs (104 atoms): 1,840 to 3,046 s each on 4 vCPUs (AMD EPYC).", "r²SCAN relaxation of the glass in the DFT code, 6 runs (104 atoms): 248 to 1,018 s each on 16 vCPUs (Intel Xeon).", "levels of the glass in the DFT code, once with HSE06 and twice with dielectric-dependent PBE0, 6 runs (104 atoms): 419 to 1,537 s each on 16 vCPUs (Intel Xeon).", "melt and quench of the insulator on the channel with PET-MAD, 10 runs (285 atoms): 787 to 1,950 s each on 16 vCPUs (AMD EPYC).", "r²SCAN relaxation of the stack in the DFT code, 10 runs (375 atoms): 430 to 2,099 s each on 16 vCPUs (Intel Xeon)."]}